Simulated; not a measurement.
{"formula": "AgIn2SbTe2", "space_group": "I-4m2", "property": "relaxed structure and formation energy", "method": {"name": "r²SCAN+rVV10", "program": "dft", "known_error": "On compounds with a large volume per atom in our tests, it missed measured formation enthalpies by 0.06 eV per atom and volumes by 1.7% on average. Its competing phases and elements may have used any of our builds. Put on one zero, their energies agreed within 0.13 meV per atom in nine of ten, but about one magnetic run in fifty ended in another state."}, "notes": ["A learned potential took the relaxation's first steps, and DFT finished it. No distortion of lower symmetry was looked for, except any that an order of spins or orbitals brings, so the crystal may be unstable against one.", "The hull is built from a list of measured and predicted phases of these elements, in the same method. Most of those were relaxed by a learned potential and then loosely by DFT, which in a few left the potential's cell as it was.", "In our tests the cohesive energies of 22 transition metals missed by 0.4 eV per atom on average, and a compound carries its elements' errors in proportion.", "The formation energy is relative to fcc Ag, fcc In, rhombohedral Sb and trigonal Te.", "Our list of phases has no other structure of this formula, so none was compared.", "r²SCAN+rVV10 puts Cu's and Ag's filled d levels too high, so such a compound's gap is typically 0.6 to 1.1 eV too narrow, and can close.", "With spin–orbit coupling a gap in r²SCAN+rVV10 is usually too narrow, so it needn't be nearer the real one than the gap without."], "caution": "Some of these results are doubtful; see the notes after them.", "values": {"formation_energy_eV_per_atom": -0.275, "energy_above_hull_meV_per_atom": 17, "cohesive_energy_eV_per_atom": 2.99, "band_gap_eV": 0.12, "gap_is_direct": true, "least_direct_gap_eV": 0.12, "density_g_per_cm3": 5.84, "volume_Å3_per_atom": 33.88, "magnetic_order": "none", "formation_energy_with_spin_orbit_eV_per_atom": -0.272, "band_gap_with_spin_orbit_eV": 0.0, "states_at_fermi_level_with_spin_orbit_per_eV_per_atom": 0.007, "dimensions_of_bonding": 3, "is_polar": false, "nearest_neighbours_Å": {"Ag–Te": 2.77, "In–Sb": 2.81}, "neighbours": {"Ag": "4 Te at 2.77 Å [AgTe₄ tetrahedron]", "In": "2 Sb at 2.81 Å and 2 Te at 2.83 Å [InSb₂Te₂ tetrahedron]", "Sb": "4 In at 2.81 Å [tetrahedron]", "Te": "2 Ag at 2.77 Å and 2 In at 2.83 Å [TeAg₂In₂ tetrahedron]"}, "lowest_mixture_of_other_formulas": [{"formula": "InTe", "space_group": "R3m", "share_of_atoms": 0.667, "formation_energy_eV_per_atom": -0.439, "structure_is_by_analogy": true}, {"formula": "Ag", "share_of_atoms": 0.167}, {"formula": "Sb", "share_of_atoms": 0.167}], "energy_above_that_mixture_meV_per_atom": 17}, "structure": {"cell": {"a": 4.562, "c": 19.532}, "sites": [["Ag", "2a", 0, 0, 0], ["In", "4e", 0, 0, 0.3338], ["Sb", "2c", 0, 0.5, 0.25], ["Te", "4f", 0, 0.5, 0.5804]], "relaxed_in": "r²SCAN+rVV10", "before_relaxation": {"source": "a calculated one, made by putting other elements into a structure from the Materials Project or the Crystallography Open Database and relaxing it with the learned potential PET-OMat", "space_group": "I-4m2", "cell": {"a": 4.67, "c": 19.585}, "sites": [["Ag", "2a", 0, 0, 0], ["In", "4e", 0, 0, 0.3341], ["Sb", "2c", 0, 0.5, 0.25], ["Te", "4f", 0, 0.5, 0.5795]]}}, "notes_on_the_results": {"notes": ["The values with spin–orbit coupling rest on a further run, with no atom moved. All the others leave it out. The states at the Fermi level that it has with the coupling are averaged over about 0.1 eV, and the mesh of k-points doesn't resolve so few.", "With a gap as narrow as this crystal's, r²SCAN+rVV10 can put the wrong valley lowest, as it does in Ge.", "Through its 4 Te, Ag shares corners with 4 Ag (Ag–Te–Ag 111°). That count leaves out In and Sb.", "No moments survive from a start with parallel spins.", "The band gap is direct, at Γ.", "With spin–orbit coupling it has no gap, as the valence and conduction bands touch."]}, "run_times": {"relaxation_and_ground_state": ["The learned potential PET-MAD, first guess at the structure, which DFT may not use (6 atoms): 18 s on 4 vCPUs (Intel Xeon).", "r²SCAN+rVV10 single point, 6 runs (6 atoms): from 5 s (64 k-points, light settings) to 13 s (243 k-points) on 4 vCPUs, summing to 51 s.", "r²SCAN+rVV10 relaxation (6 atoms, 243 k-points, 5 steps): 9 s on 16 vCPUs (AMD EPYC).", "r²SCAN+rVV10 single point with band energies, 3 runs (6 atoms, 100 k-points): from 9 s to 35 s (both of those: bands at 3 k-points) on 4 vCPUs, summing to 64 s.", "r²SCAN+rVV10+SOC single point with band energies, 2 runs (6 atoms, 64 k-points): 13 s (bands at 9 k-points) and 3.8 min (with a search for the band edges over many further k-points) on 4 vCPUs.", "r²SCAN+rVV10+SOC single point with density of states (6 atoms, 147 k-points, 1,176-point k-mesh for the density of states): 3.3 min on 4 vCPUs (Intel Xeon 6975P-C).", "Together these used 40 vCPU-minutes."]}}